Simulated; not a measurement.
{"formula": "BaNb2O3(PO4)2", "space_group": "R-3m", "property": "relaxed structure and formation energy", "method": {"name": "r²SCAN", "program": "dft", "known_error": "On oxides and halides in our tests, it missed measured formation enthalpies by 0.07 eV per atom and volumes by 1% on average. Its competing phases and elements may have used any of our builds. Put on one zero, their energies agreed within 0.13 meV per atom in nine of ten, but about one magnetic run in fifty ended in another state."}, "notes": ["A learned potential took the relaxation's first steps, and DFT finished it. No distortion of lower symmetry was looked for, except any that an order of spins or orbitals brings, so the crystal may be unstable against one.", "The hull is built from a list of measured and predicted phases of these elements, in the same method. Most of those were relaxed by a learned potential and then loosely by DFT, which in a few left the potential's cell as it was.", "In our tests the cohesive energies of 22 transition metals missed by 0.4 eV per atom on average, and a compound carries its elements' errors in proportion.", "A label such as O1 counts that element's sites, in the structure's order.", "The formation energy is relative to bcc Ba, bcc Nb, black P (measured enthalpies usually start from red P or else from white P, which lies higher) and O₂ molecules.", "Our list of phases has no other structure of this formula, so none was compared.", "The gap in r²SCAN is typically 20 to 30% too narrow, by our tests."], "structure": {"cell": {"a": 5.296, "c": 29.096}, "sites": [["Ba", "3a", 0, 0, 0], ["Nb", "6c", 0, 0, 0.129], ["P", "6c", 0, 0, 0.3994], ["O", "6c", 0, 0, 0.3477], ["O", "9d", 0.5, 0, 0.5], ["O", "18h", 0.1585, 0.8415, 0.582]], "relaxed_in": "r²SCAN", "before_relaxation": {"source": "a calculated one, made by putting other elements into a structure from the Materials Project or the Crystallography Open Database and relaxing it with the learned potential PET-OMat", "space_group": "R-3m", "cell": {"a": 5.364, "c": 29.599}, "sites": [["Ba", "3a", 0, 0, 0], ["Nb", "6c", 0, 0, 0.129], ["P", "6c", 0, 0, 0.3999], ["O", "6c", 0, 0, 0.3486], ["O", "9d", 0.5, 0, 0.5], ["O", "18h", 0.1579, 0.8421, 0.5819]]}}, "values": {"formation_energy_eV_per_atom": -2.849, "energy_above_hull_meV_per_atom": 4, "cohesive_energy_eV_per_atom": 6.16, "band_gap_eV": 2.51, "gap_is_direct": true, "least_direct_gap_eV": 2.51, "density_g_per_cm3": 3.95, "volume_Å3_per_atom": 14.72, "magnetic_order": "none", "dimensions_of_bonding": 3, "is_polar": false, "nearest_neighbours_Å": {"P–O": 1.5, "Nb–O": 1.88, "Ba–O": 2.94}, "neighbours": {"Ba": "12 O (6 at 2.94 and 6 at 3.09 Å)", "Nb": "6 O (3 at 1.88 and 3 at 2.06 Å) [NbO₆ octahedron, angles 85 to 93°]", "P": "4 O (1 at 1.50 and 3 at 1.55 Å)", "O1": "1 P at 1.50 Å and 3 Ba at 3.09 Å", "O2": "2 Nb at 1.88 Å (180° apart)", "O3": "1 P at 1.55 Å, 1 Nb at 2.06 Å (P–O–Nb 162°) and 1 Ba at 2.94 Å"}, "shortest_distances_of_other_pairs_Å": {"Ba–Nb": 3.75, "Nb–Nb": 3.76}, "lowest_mixture_of_other_formulas": [{"formula": "Ba3Nb2O2(PO4)4", "space_group": "P-1", "share_of_atoms": 0.562, "formation_energy_eV_per_atom": -2.924, "structure_is_from": "the Materials Project"}, {"formula": "NbO(PO4)", "space_group": "P2_1/c", "share_of_atoms": 0.255, "formation_energy_eV_per_atom": -2.694, "structure_is_from": "the Materials Project"}, {"formula": "Nb9O21(PO4)", "space_group": "I-4", "share_of_atoms": 0.182, "formation_energy_eV_per_atom": -2.857, "structure_is_from": "the Materials Project"}], "energy_above_that_mixture_meV_per_atom": 4}, "measured": ["Measured: band gap 3.55 eV (powder, UV/Vis spectroscopy)."], "notes_on_the_results": {"notes": ["Through its 12 O, Ba shares faces with 2 Nb, and edges with 6 Ba and 6 P. Through its 6 O, Nb shares a face with 1 Ba, and corners with 3 Nb (Nb–O–Nb 180°) and 3 P. Through its 4 O, P shares edges with 3 Ba, and corners with 3 Nb.", "No moments survive from a start with parallel spins.", "The band gap is direct, at Γ."]}, "run_times": {"relaxation_and_ground_state": ["The learned potential PET-MAD, first guess at the structure, which DFT may not use (16 atoms): 11 s on 4 vCPUs (Intel Xeon).", "r²SCAN single point, 2 runs (16 atoms): 10 s (49 k-points, spin-polarised) and 13 s (196 k-points) on 4 vCPUs (AMD EPYC).", "r²SCAN relaxation (16 atoms, 49 k-points, 6 steps): 13 s on 4 vCPUs (AMD EPYC).", "r²SCAN single point with band energies, 2 runs (16 atoms, 49 k-points): 7 s (bands at 3 k-points) and 13 s (bands at 35 k-points) on 4 vCPUs (AMD EPYC).", "Together these used 4.5 vCPU-minutes."]}}